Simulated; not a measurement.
{"formula": "Ca2Ru3O8", "space_group": "C2/m", "property": "relaxed structure and formation energy", "method": {"name": "r²SCAN", "program": "dft", "known_error": "On oxides and halides in our tests, it missed measured formation enthalpies by 0.07 eV per atom and volumes by 1% on average. Its competing phases and elements may have used any of our builds. Put on one zero, their energies agreed within 0.13 meV per atom in nine of ten, but about one magnetic run in fifty ended in another state."}, "notes": ["A learned potential took the relaxation's first steps, and DFT finished it. No distortion of lower symmetry was looked for, except any that an order of spins or orbitals brings, so the crystal may be unstable against one.", "The hull is built from a list of measured and predicted phases of these elements, in the same method. Most of those were relaxed by a learned potential and then loosely by DFT, which in a few left the potential's cell as it was.", "In our tests the cohesive energies of 22 transition metals missed by 0.4 eV per atom on average, and a compound carries its elements' errors in proportion.", "A label such as Ru1 counts that element's sites, in the structure's order.", "The formation energy is relative to fcc Ca, hcp Ru and O₂ molecules.", "Its gap is called direct or indirect in the zone of the magnetic cell, which is twice as large as the crystal's primitive cell and folds its bands.", "The calculation leaves out spin–orbit coupling, which is strong on Ru, and can change or remove the moments, and with them the order and any gap.", "r²SCAN can choose the wrong magnetic order, or give one to a crystal that really has none."], "caution": "Some of these results are doubtful; see the notes after them.", "structure": {"cell": {"a": 11.111, "b": 6.291, "c": 5.068, "beta": 110.21}, "sites": [["Ca", "4i", 0.2776, 0, 0.8402], ["Ru", "2a", 0, 0, 0], ["Ru", "4h", 0, 0.258, 0.5], ["O", "4i", 0.0982, 0, 0.4168], ["O", "4i", 0.4014, 0, 0.5588], ["O", "8j", 0.1086, 0.2183, 0.9]], "relaxed_in": "r²SCAN", "before_relaxation": {"source": "a calculated one from the Open Quantum Materials Database", "space_group": "P1", "cell": {"a": 4.998, "b": 6.245, "c": 6.279, "alpha": 118.73, "beta": 104.92, "gamma": 93.22}, "sites": [["Ca", "1a", 0, 0, 0], ["Ca", "1a", 0.3163, 0.4444, 0.8937], ["Ru", "1a", 0.1353, 0.7139, 0.4445], ["Ru", "1a", 0.6529, 0.997, 0.4389], ["Ru", "1a", 0.6867, 0.4929, 0.4429], ["O", "1a", 0.0427, 0.0524, 0.6554], ["O", "1a", 0.0762, 0.6224, 0.6915], ["O", "1a", 0.252, 0.8395, 0.2351], ["O", "1a", 0.269, 0.3964, 0.2413], ["O", "1a", 0.5611, 0.8249, 0.6373], ["O", "1a", 0.6011, 0.3379, 0.6407], ["O", "1a", 0.718, 0.1436, 0.2405], ["O", "1a", 0.7347, 0.641, 0.2193]]}}, "values": {"formation_energy_eV_per_atom": -1.837, "energy_above_hull_meV_per_atom": 35, "cohesive_energy_eV_per_atom": 5.36, "band_gap_eV": 0.37, "gap_is_direct": false, "least_direct_gap_eV": 0.4, "density_g_per_cm3": 5.11, "volume_Å3_per_atom": 12.79, "magnetic_order": "antiferromagnetic", "kind_of_order_is_decided_in_this_method": true, "net_moment_μB_per_formula_unit": 0.0, "dimensions_of_bonding": 3, "is_polar": false, "nearest_neighbours_Å": {"Ru–O": 1.96, "Ca–O": 2.3}, "neighbours": {"Ca": "6 O at 2.30 to 2.43 Å [distorted CaO₆ trigonal prism]", "Ru1": "6 O at 2.01 Å [RuO₆ octahedron, angles 84 to 96°]", "Ru2": "6 O (2 at 1.96, 2 at 1.98 and 2 at 2.08 Å) [RuO₆ octahedron, angles 77 to 102°]", "O1": "3 Ru (1 at 2.01 and 2 at 2.08 Å) and 1 Ca at 2.37 Å", "O2": "2 Ru at 1.96 Å (102° apart) and 1 Ca at 2.30 Å", "O3": "2 Ru at 1.98 and 2.01 Å (98° apart) and 2 Ca at 2.31 and 2.43 Å"}, "shortest_distances_of_other_pairs_Å": {"Ru–Ru": 3.01, "Ca–Ru": 3.38, "Ca–Ca": 3.69}, "lowest_mixture_of_other_formulas": [{"formula": "CaRuO3", "space_group": "Pnma", "share_of_atoms": 0.769, "formation_energy_eV_per_atom": -2.075, "structure_is_from": "the Materials Project"}, {"formula": "RuO2", "space_group": "P4_2/mnm", "share_of_atoms": 0.231, "formation_energy_eV_per_atom": -1.193, "structure_is_from": "the Materials Project"}], "energy_above_that_mixture_meV_per_atom": 35}, "notes_on_the_results": {"notes": ["The crystal's relaxation began in space group P1 with 13 atoms in the primitive cell, and ended within 0.03 Å of the higher symmetry of space group C2/m.", "Through its 6 O, Ca shares edges with 2 Ca and 3 Ru, and corners with 7 Ru. Through its 6 O, Ru1 shares edges with 2 Ca and 4 Ru, and corners with 6 Ca. Through its 6 O, Ru2 shares edges with 2 Ca and 4 Ru, and corners with 4 Ca.", "No other structure of this formula was found to lie lower.", "Without a U, the gap in r²SCAN of a compound with moments on an open d shell can be several times too narrow."]}, "run_times": {"relaxation_and_ground_state": ["The learned potential PET-MAD, first guess at the structure, which DFT may not use (13 atoms): 15 s on 4 vCPUs (AMD EPYC).", "r²SCAN single point, 4 runs (13 atoms): from 16 s (120 k-points, light settings) to 99 s (288 k-points, spin-polarised) on 4 vCPUs, summing to 2.6 min.", "r²SCAN single point, 51 runs (spin-polarised): from 8 s (13 atoms, 192 k-points, light settings) to 29 s (26 atoms, 96 k-points, light settings) on 16 vCPUs (AMD EPYC), summing to 15 min.", "r²SCAN relaxation, 2 runs (13 atoms, 120 k-points, spin-polarised): 86 s (7 steps) and 2.9 min (8 steps) on 4 vCPUs (Intel Xeon).", "r²SCAN relaxation, 9 runs (spin-polarised): from 22 s (26 atoms, 60 k-points, 7 steps) to 2.2 min (26 atoms, 126 k-points, 7 steps) on 16 vCPUs (AMD EPYC), summing to 8.3 min.", "r²SCAN relaxation, 2 runs (spin-polarised, 7 steps): 2.9 min (13 atoms, 120 k-points) and 3.0 min (26 atoms, 60 k-points) on 16 vCPUs (AMD EPYC).", "r²SCAN single point, 2 runs (13 atoms, 64 k-points, spin-polarised): 17 to 30 s each on 4 vCPUs.", "r²SCAN relaxation, 3 runs (13 atoms, spin-polarised): from 37 s (560 k-points, 2 steps) to 81 s (252 k-points, 18 steps) on 16 vCPUs, summing to 2.7 min.", "r²SCAN single point with band energies, 2 runs (26 atoms, 140 k-points, spin-polarised): 44 s (bands at 104 k-points) and 53 s (bands at 266 k-points) on 16 vCPUs (AMD EPYC).", "Together these used 9.5 vCPU-hours."]}}